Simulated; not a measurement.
{"formula": "Zn4O3S", "space_group": "I-42m", "property": "Seebeck coefficient against doping and temperature", "of": {"carriers": "electrons"}, "method": {"name": "Boltzmann equation at a constant relaxation time, on HSE06's bands with spin–orbit coupling, as our own script fitted them to its levels and r²SCAN's", "program": "The DFT code and BoltzTraP2 26.3.1", "known_error": "In our only tests with gaps over 1 eV in r²SCAN, on three oxides and TiCoSb, whose gaps reach 2.2 eV, it fell short of all 14 measured coefficients, typically by a third."}, "notes": ["BoltzTraP2 interpolated the bands from 176 k-points that symmetry leaves distinct, and misses further points near the edges by about 2 meV.", "Each mass is that of one parabolic band with as many electrons and the same conductivity or Seebeck coefficient.", "The values without an axis are for grains of all orientations side by side.", "While one sign of carrier conducts, the coefficient depends on how the relaxation time changes with energy, and not on its length. The second set of values has scattering in proportion to the density of states, which in doped crystals missed measurements by more, nearly always falling short, and sometimes had the wrong sign.", "The highest power factor is sought among the dopings of 10¹⁷ to 10²¹ per cm³ that give the coefficient the carriers' own sign, and leave the Fermi level within 0.5 eV of the gap.", "Doping only moves the Fermi level in the static crystal's bands, which is crude at 10²¹ per cm³. Phonon drag and polarons are left out, and whether the crystal can be so doped or so heated isn't calculated.", "The remaining notes are on the crystal's structure and ground state.", "The gap of an oxide of Zn, Cd, In or tetravalent Sn in r²SCAN is often half the real one."], "caution": "Some of these results are doubtful; see the notes after them.", "structure": {"cell": {"a": 4.782, "c": 9.38}, "sites": [["Zn", "8i", 0.2231, 0.2231, 0.1367], ["O", "2a", 0, 0, 0], ["O", "4d", 0, 0.5, 0.25], ["S", "2b", 0, 0, 0.5]], "relaxed_in": "r²SCAN", "starting_structure": "a calculated one from the Open Quantum Materials Database"}, "values": {"net_doping_per_cm3": [1e+18, 1e+19, 1e+20, 1e+21], "seebeck_coefficient_microvolt_per_K": {"300 K": [-301, -126, -34, null], "600 K": [-391, -202, -66, null], "900 K": [-446, -253, -96, null]}, "seebeck_coefficient_with_scattering_by_density_of_states_microvolt_per_K": {"300 K": [-252, -89, -17, null], "600 K": [-339, -155, -35, null], "900 K": [-392, -201, -55, null]}, "seebeck_coefficient_by_axis_microvolt_per_K": {"a": {"300 K": [-301, -126, -34, null], "600 K": [-391, -202, -66, null], "900 K": [-446, -253, -96, null]}, "c": {"300 K": [-301, -126, -34, null], "600 K": [-391, -202, -66, null], "900 K": [-446, -253, -96, null]}}, "conductivity_over_relaxation_time_1e18_per_ohm_m_s": {"300 K": [0.12, 1.2, 10, null], "600 K": [0.12, 1.2, 10, null], "900 K": [0.11, 1.1, 9.9, null]}, "conductivity_over_relaxation_time_by_axis_1e18_per_ohm_m_s": {"a": {"300 K": [0.12, 1.1, 9.8, null], "600 K": [0.11, 1.1, 9.7, null], "900 K": [0.11, 1.1, 9.5, null]}, "c": {"300 K": [0.13, 1.3, 11, null], "600 K": [0.13, 1.3, 11, null], "900 K": [0.12, 1.2, 11, null]}}, "fermi_level_above_the_conduction_band_bottom_eV": {"300 K": [-0.02, 0.07, 0.32, null], "600 K": [-0.1, 0.04, 0.31, null], "900 K": [-0.21, -0.01, 0.29, null]}, "conductivity_mass_in_electron_masses": {"300 K": [0.23, 0.23, 0.27, null], "600 K": [0.24, 0.24, 0.28, null], "900 K": [0.25, 0.25, 0.28, null]}, "seebeck_mass_in_electron_masses": {"300 K": [0.22, 0.22, 0.24, null], "600 K": [0.23, 0.23, 0.24, null], "900 K": [0.23, 0.23, 0.25, null]}, "highest_power_factor_over_relaxation_time_1e10_W_per_m_K2_s": {"300 K": 1.9, "600 K": 5.3, "900 K": 9.6}, "doping_at_that_power_factor_per_cm3": {"300 K": 9e+18, "600 K": 3e+19, "900 K": 5e+19}, "seebeck_coefficient_at_that_power_factor_microvolt_per_K": {"300 K": -131, "600 K": -132, "900 K": -135}, "gap_of_these_bands_eV": 2.34}, "ground_state": {"method": "r²SCAN", "program": "dft", "energy_above_hull_meV_per_atom": 68, "magnetic_order": "none"}, "notes_on_the_results": {"notes": ["The bands are r²SCAN's, corrected by a fit to HSE06's own levels at 43 k-points. Near the edges the fit misses a point that is left out of it by about 4 meV, on average.", "The bands have a gap of 2.34 eV, against a gap of 1.32 eV in r²SCAN with spin–orbit coupling.", "Within 0.3 eV of their bottom, the conduction bands have minima at Γ (one valley).", "A null Seebeck coefficient at one doping is where the Fermi level would lie over 0.5 eV beyond the gap, which wasn't calculated."]}, "run_times": {"this_property": ["r²SCAN+SOC single point with band energies, 3 runs (8 atoms, 5×5×5 k-mesh): from 9 s (bands at 40 k-points) to 19 s (bands at 107 k-points) on 16 vCPUs (AMD EPYC), summing to 38 s.", "r²SCAN+SOC single point with band energies, 2 runs (8 atoms, 5×5×5 k-mesh): 12 s (bands at 5 k-points) and 14 s (bands at 12 k-points) on 4 vCPUs (AMD EPYC).", "Gaussian-process model of a hybrid's correction to the bands, 3 runs: 1 to 2 s each on 4 vCPUs (AMD EPYC), summing to 5 s.", "HSE06+SOC single point with band energies, 2 runs (8 atoms, 75 k-points, light settings): 60 s (bands at 13 k-points) and 66 s (bands at 18 k-points) on 16 vCPUs (AMD EPYC).", "BoltzTraP2, band interpolation and Boltzmann transport (8 atoms, 8 bands, 176 irreducible k-points): 7 s on 4 vCPUs (AMD EPYC).", "BoltzTraP2, band interpolation and search for valleys (8 atoms, 8 bands, 176 irreducible k-points): 4 s on 4 vCPUs (AMD EPYC).", "Together these used 47 vCPU-minutes."]}}